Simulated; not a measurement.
{"reaction": "[Zn(H₂O)₆]²⁺ + HS⁻ ⇌ [Zn(HS)(H₂O)₄]⁺ + 2 H₂O", "what": "Binding of HS⁻, to give Zn(II) with 1 × sulfide, at a net charge of +1", "ligand": {"name": "sulfide", "as_a_neutral_molecule": "H₂S", "SMILES_without_its_movable_protons,_and_with_its_donors_numbered": "[S-2:1]"}, "about": "An equilibrium in water at 25 °C and infinite dilution, of the sort that decides what wet etches, cleans and polishes dissolve and keep in solution. A complex here has one central atom, and is given in its lowest form found, with whatever number of bound waters that has. Ions and ligands are crossed to fill series, so many of these species would really precipitate, polymerise or react further, or form too slowly to be seen, and none of that is considered.", "series": ["Binding of HS⁻, to give M(II) with 1 × sulfide, at a net charge of +1", "Binding of L, with a charge of −1, to give Zn(II) with 1 × L, at a net charge of +1", "Binding of HS⁻, to give Zn(II) with n × sulfide, at a net charge of +2 − n"], "method": {"solvent": "There are two models of the water, both inside a continuum. The fuller one gives each solute 12 explicit outer waters, beyond any that are bound to its centre. The other has no outer waters. The continuum has no hydrogen bonds, and hydrates small or highly charged ions too weakly, so without outer waters a reaction that neutralises charge is often too favourable by many powers of ten.", "structures": "The learned potential OrbMol-v2, with a cheap continuum and corrections from DFT, searched the number of bound waters, the donors, the protons' places, the shape and the conformation. The lowest forms were then relaxed in B3LYP-D4 by PySCF, in C-PCM water with SMD's radii, with def2-SVP on H to F, def2-TZVP on heavier atoms (less the main groups' f functions), and diffuse functions on N, chalcogens and halogens. They were ranked by their free energy in ωB97M-V, the main method, less 8 kJ/mol for each bound water, which is our estimate of its gain from outer waters. The lowest was given outer waters, as were any close second and any likely form with one or two more bound waters, which may last only among outer ones. The lowest of those was then taken, by that method and the potential's vibrations, or by DFT's own where those were in doubt. It's used in every method. The model with no outer waters uses the form from which that cluster was begun, which needn't be its own lowest. Except under its clusters, a species is described below as it is with no outer waters.", "outer_waters": "The learned potential searched about 250 arrangements of the outer waters on that form, and B3LYP-D4 relaxed the whole of the likeliest cluster in which the solute keeps its protons and ligands. Its vibrations are from one-sided differences of DFT's forces, less the potential's estimate of their anharmonic error. A solute X has the chemical potential of X(H₂O)₁₂, less that of (H₂O)₁₂ at a twelfth of the liquid's concentration. One minimum so stands for the liquid's many arrangements. Bound waters may come off as it relaxes, which leaves more than 12 outer ones, and those further ones are subtracted at water's own chemical potential. The solute's conformation isn't searched again among the waters, so it may keep an inner hydrogen bond that they would really open. A free ligand, or an ion with only water's ligands, usually has the mean of two or three independent searches. Any CCSD(T) value with outer waters is ωB97M-V's, plus what CCSD(T) changes in the reaction without them, in which each proton is for this counted as H₃O⁺ less H₂O. There is none if a species has another form among the waters.", "free_energies": "All methods share the terms for nuclear motion: a rigid rotor with B3LYP-D4's unscaled harmonic vibrations, from differences of its forces, with Grimme's free-rotor entropy for modes under about 100 cm⁻¹. Small imaginary wavenumbers, which waters' nearly free turns often give, count as real. The terms include the spin's multiplicity and the symmetry number, which for a complex and its clusters is that of its donors on the nearest ideal polyhedron, halved if it's chiral and its ligand isn't. A linear complex has the whole molecule's, if that is larger. Other forms, conformers and orbital degeneracy aren't counted. Solutes are at 1 mol/L, and water is the pure liquid.", "energies": "Final energies are single points by PySCF, in the def2-TZVPD basis with density fitting, in SMD's continuum of water at 25 °C, with SMD18's radii for Br and I and at least 2 Å for each metal. Elements past Kr have def2's scalar-relativistic core potentials, and there is no other relativity, no spin–orbit coupling and no counterpoise correction. The second continuum is C-PCM, with 1.2 times the van der Waals radii (1.32 Å for H, and at least 2.4 Å for metals) and no surface tensions. The values in a vacuum are on the same structures. There most ions with two or more negative charges don't bind their last electrons, which only the basis holds in. CCSD(T) is a composite estimate of its basis limit in a vacuum, with ωB97M-V's solvation energy added: Hartree–Fock in quadruple zeta, MP2's correlation extrapolated from triple and quadruple zeta (both by PySCF), and Psi4's DLPNO-CCSD(T) less its local MP2 in triple zeta, with its normal cut-offs, but for a tight one on pairs and looser ones on triples. The bases are jun-cc-pV(n+d)Z for H, B to F and Al to Cl, cc-pwCVnZ for the d block, and aug-cc-pwCVnZ less its highest diffuse shell for the heavier p block, with core potentials from Cu on. The d block's outer cores and the heavier p block's d shells are correlated, and other cores are frozen. On 14 small reactions of ours, the local approximation was 0.014 eV (0.6% of their mean size) from canonical CCSD(T) on average, and at most 0.04 eV (3%), and bound every complex a little too weakly.", "water": "With outer waters, a water molecule's chemical potential is the step from (H₂O)₁₂ to (H₂O)₁₃, by the means of about 16 searches of each. Without them, it's that of one molecule in the continuum, at 55.34 mol/L.", "properties": "Charges, spins and Wiberg's bond orders are of ωB97M-V's orbitals in SMD, in intrinsic atomic orbitals that are built on the free atoms' Hartree–Fock orbitals. The frontier levels are that calculation's too, where the lowest empty one is often a diffuse state, and the dipole is about the centre of mass.", "tests": "Of 464 species that were searched again with twice the starts, 13 came out over 14 kJ/mol lower with outer waters, which is 2.5 powers of ten in a constant, and 13 as much higher. The largest fall was 25 kJ/mol. Of 925 searches of outer waters on ions that had several, 1 ended over 25 kJ/mol above their middle one, or the lower of two. Such a stray is left out, but wouldn't be noticed in a complex with a ligand, which nearly always has only one. In 189 reactions with no outer waters, ωB97M-V/def2-QZVPPD was 2.9 kJ/mol from the main method on average (4.2% of their free energies' mean size). In 189 reactions with no outer waters, ωB97M-V by Psi4 was 0.9 kJ/mol from the main method on average (1.3% of their free energies' mean size).", "runs": "The runs below include those on rival forms, whose warnings needn't apply to the forms that are used."}, "results": [{"model": "with 12 outer waters", "equation": "[Zn(H₂O)₆]²⁺ + HS⁻ ⇌ [Zn(HS)(H₂O)₄]⁺ + 2 H₂O", "known_error": "Against 553 binding constants that were measured, or follow from measured constants, ωB97M-V's values with 12 outer waters were 2.5 powers of ten off on average (50% of their mean size), with a mean error of +1.8. The other methods' average misses were: PBE0-D3(BJ) 3.3, r²SCAN-D4 2.9, CCSD(T) 2.5 (on 131). Between like-charged cases that differ only in the ion or the ligand, the 2741 changes were off by 67% of their measured mean size, and 92% of the 1754 of a power of ten or more had the right sign. Within one oxidation state, the 2708 changes were off by 67% of their measured mean size, and 92% of the 1736 of a power of ten or more had the right sign. The check of ωB97M-V, whose marks were 2 powers of ten, 50% and 85%, was missed. For the 270 with a ligand that we class, like this one, as binding by one donor, the mean error was +0.3, with a standard deviation of 1.9. For the 137 with this case's charges, the mean error was +1.3, with a standard deviation of 2.0. For the 45 with this ion, the mean error was +2.7, with a standard deviation of 2.1. For the 2 with this ligand, the mean error was −2.1.", "scatter": "Independent searches of one solute's outer waters scatter by about 6 kJ/mol, which here is a standard deviation of about 1.3 in the value.", "log₁₀ K of binding": {"ωB97M-V": 5.9, "PBE0-D3(BJ)": 7.6, "r²SCAN-D4": 5.8, "CCSD(T)": 8.1}, "agreement": "The 4 methods agree in sign, and span 2.3, or 39% of ωB97M-V's value. They share the structures and the model of the water, whose errors aren't in that spread."}, {"model": "with no outer waters", "equation": "[Zn(H₂O)₆]²⁺ + HS⁻ ⇌ [Zn(HS)(H₂O)₄]⁺ + 2 H₂O", "known_error": "Against 553 binding constants that were measured, or follow from measured constants, ωB97M-V's values with no outer waters were 9.3 powers of ten off on average (185% of their mean size), with a mean error of +9.3. The other methods' average misses were: PBE0-D3(BJ) 10.0, r²SCAN-D4 10.1, LC-ωPBE-D3(BJ) 10.4, CCSD(T) 9.1 (on 188). Between like-charged cases that differ only in the ion or the ligand, the 2741 changes were off by 121% of their measured mean size, and 93% of the 1754 of a power of ten or more had the right sign. Within one oxidation state, the 2708 changes were off by 120% of their measured mean size, and 93% of the 1736 of a power of ten or more had the right sign. The check of ωB97M-V, whose marks were 2 powers of ten, 50% and 85%, was missed. For the 270 with a ligand that we class, like this one, as binding by one donor, the mean error was +6.9, with a standard deviation of 5.1. For the 137 with this case's charges, the mean error was +7.7, with a standard deviation of 4.2. For the 45 with this ion, the mean error was +8.0, with a standard deviation of 5.3. For the 2 with this ligand, the mean error was +5.8.", "log₁₀ K of binding": {"ωB97M-V": 12.9, "PBE0-D3(BJ)": 14.4, "r²SCAN-D4": 13.1, "LC-ωPBE-D3(BJ)": 15.2, "CCSD(T)": 15.2}, "agreement": "The 5 methods agree in sign, and span 2.3, or 18% of ωB97M-V's value. They share the structures and the model of the water, whose errors aren't in that spread.", "in_another_continuum": {"ωB97M-V in C-PCM": 10.3}}], "free_energy's_parts_kJ_per_mol": {"ωB97M-V energy in a vacuum": -777.8, "ωB97M-V SMD solvation": 726.8, "B3LYP-D4 nuclear motion, with spin and symmetry": -22.8, "total with no outer waters": -73.7, "ωB97M-V change to the model with outer waters": 40.3, "total with 12 outer waters": -33.4}, "species": [{"species": "[Zn(H₂O)₆]²⁺", "spin": "singlet", "coordination_number": 6, "shape": "octahedral", "bonds_to_the_centre": [{"donor": "H₂O", "B3LYP-D4_lengths_Å": [2.12, 2.12, 2.121, 2.125, 2.128, 2.128], "ωB97M-V_bond_orders": [0.11, 0.11, 0.11, 0.11, 0.11, 0.11]}], "ωB97M-V_charges_e": {"Zn": 1.58, "H₂O, on average": 0.07}, "most_positive_proton": {"on": "O", "ωB97M-V_charge_e": 0.436, "B3LYP-D4_bond_length_Å": 0.971}, "ωB97M-V_levels_eV": {"highest filled": -12.048, "lowest empty": 0.319}, "ωB97M-V_dipole_D": 6.14, "ωB97M-V_SMD_solvation_energy_kJ_per_mol": -912.2, "CCSD_T1_diagnostic": 0.0096, "B3LYP-D4_zero_point_energy_kJ_per_mol": 382.4, "B3LYP-D4_symmetric_stretch_of_the_bonds_to_the_centre_cm⁻¹": 347, "symmetry_number": 24, "searched": {"relaxations by the learned potential": 264, "constitutions ranked by DFT": 9, "forms that DFT began to relax": 6}, "other_forms": [{"form": "[Zn(H₂O)₅]²⁺", "spin": "singlet", "shape": "trigonal bipyramidal", "donors": {"H₂O": 5}, "free_energy_above_it_with_no_outer_waters_kJ_per_mol": {"ωB97M-V": 15.4, "PBE0-D3(BJ)": 12.4, "r²SCAN-D4": 18.5, "LC-ωPBE-D3(BJ)": 10.0}}], "its_clusters_with_outer_waters": [{"hydrogen_bonds_given_to_the_outer_waters": 12, "hydrogen_bonds_taken_from_them": 5, "ωB97M-V_charge_on_them_e": 0.56, "B3LYP-D4_bonds_to_the_centre_Å": {"H₂O": [2.102, 2.126, 2.15, 2.161, 2.169, 2.171]}, "ωB97M-V_chemical_potential_less_that_with_no_outer_waters_kJ_per_mol": -14.2}, {"hydrogen_bonds_given_to_the_outer_waters": 12, "hydrogen_bonds_taken_from_them": 5, "ωB97M-V_charge_on_them_e": 0.54, "B3LYP-D4_bonds_to_the_centre_Å": {"H₂O": [2.125, 2.137, 2.139, 2.141, 2.162, 2.184]}, "ωB97M-V_chemical_potential_less_that_with_no_outer_waters_kJ_per_mol": -15.3}, {"hydrogen_bonds_given_to_the_outer_waters": 11, "hydrogen_bonds_taken_from_them": 4, "ωB97M-V_charge_on_them_e": 0.56, "B3LYP-D4_bonds_to_the_centre_Å": {"H₂O": [2.119, 2.123, 2.126, 2.138, 2.162, 2.198]}, "ωB97M-V_chemical_potential_less_that_with_no_outer_waters_kJ_per_mol": -17.9}]}, {"species": "HS⁻", "spin": "singlet", "most_positive_proton": {"on": "S", "ωB97M-V_charge_e": 0.054, "B3LYP-D4_bond_length_Å": 1.35}, "ωB97M-V_most_negative_donor's_charge_e": -1.05, "ωB97M-V_levels_eV": {"highest filled": -7.471, "lowest empty": 1.565}, "ωB97M-V_dipole_D": 0.61, "ωB97M-V_SMD_solvation_energy_kJ_per_mol": -258.4, "CCSD_T1_diagnostic": 0.0095, "B3LYP-D4_zero_point_energy_kJ_per_mol": 15.7, "symmetry_number": 1, "searched": {"relaxations by the learned potential": 88, "constitutions ranked by DFT": 1, "forms that DFT began to relax": 1}, "its_clusters_with_outer_waters": [{"hydrogen_bonds_given_to_the_outer_waters": 0, "hydrogen_bonds_taken_from_them": 3, "ωB97M-V_charge_on_them_e": -0.3, "ωB97M-V_chemical_potential_less_that_with_no_outer_waters_kJ_per_mol": -22.0}, {"hydrogen_bonds_given_to_the_outer_waters": 0, "hydrogen_bonds_taken_from_them": 4, "ωB97M-V_charge_on_them_e": -0.29, "ωB97M-V_chemical_potential_less_that_with_no_outer_waters_kJ_per_mol": -28.2}, {"hydrogen_bonds_given_to_the_outer_waters": 0, "hydrogen_bonds_taken_from_them": 4, "ωB97M-V_charge_on_them_e": -0.34, "ωB97M-V_chemical_potential_less_that_with_no_outer_waters_kJ_per_mol": -20.1}]}, {"species": "[Zn(HS)(H₂O)₄]⁺", "spin": "singlet", "coordination_number": 5, "shape": "distorted trigonal bipyramidal", "opposite_each_other": ["H₂O and H₂O"], "bonds_to_the_centre": [{"donor": "HS", "B3LYP-D4_lengths_Å": [2.279], "ωB97M-V_bond_orders": [0.39]}, {"donor": "H₂O", "B3LYP-D4_lengths_Å": [2.091, 2.097, 2.197, 2.204], "ωB97M-V_bond_orders": [0.11, 0.11, 0.09, 0.08]}], "ωB97M-V_charges_e": {"Zn": 1.49, "HS": -0.74, "H₂O, on average": 0.06}, "most_positive_proton": {"on": "O", "ωB97M-V_charge_e": 0.439, "B3LYP-D4_bond_length_Å": 0.972}, "ωB97M-V_levels_eV": {"highest filled": -8.837, "lowest empty": 0.459}, "ωB97M-V_dipole_D": 14.3, "ωB97M-V_SMD_solvation_energy_kJ_per_mol": -382.2, "CCSD_T1_diagnostic": 0.0106, "B3LYP-D4_zero_point_energy_kJ_per_mol": 278.9, "symmetry_number": 2, "searched": {"relaxations by the learned potential": 132, "constitutions ranked by DFT": 7, "forms that DFT began to relax": 6}, "other_forms": [{"form": "[Zn(HS)(H₂O)₅]⁺", "spin": "singlet", "shape": "octahedral", "donors": {"HS": 1, "H₂O": 5}, "free_energy_above_it_with_no_outer_waters_kJ_per_mol": {"ωB97M-V": 10.0, "PBE0-D3(BJ)": 12.9, "r²SCAN-D4": 8.3, "LC-ωPBE-D3(BJ)": 15.8}}, {"form": "[Zn(HS)(H₂O)₃]⁺", "spin": "singlet", "shape": "tetrahedral", "donors": {"HS": 1, "H₂O": 3}, "free_energy_above_it_with_no_outer_waters_kJ_per_mol": {"ωB97M-V": 0.1, "PBE0-D3(BJ)": -3.3, "r²SCAN-D4": 2.9, "LC-ωPBE-D3(BJ)": -5.5}}], "B3LYP-D4_harmonic_wavenumbers_cm⁻¹": "62 66 82 98 109 119 120 128 135 140 150 179 208 263 312 318 346 392 399 406 421 520 538 595 608 634 1581 1586 1589 1590 2660 3743 3747 3748 3750 3821 3822 3824 3825", "B3LYP-D4_atoms_Å": "Zn 0.000 0.000 0.000; S 2.119 -0.833 0.101; O -0.614 1.644 -1.137; O -0.860 -1.159 -1.657; O 0.241 1.514 1.584; O -1.675 -0.634 1.090; H 1.924 -1.826 -0.789; H -1.209 1.455 -1.882; H -1.016 2.387 -0.658; H -1.823 -1.068 -1.755; H -0.701 -2.115 -1.601; H 0.502 1.145 2.443; H -0.553 2.042 1.769; H -1.978 -1.534 0.887; H -1.577 -0.598 2.056", "forms_compared_with_outer_waters": {"about": "Each is from its own search, and as DFT left it. Their free energies are by ωB97M-V and the learned potential's vibrations, and are unsure by about 10 kJ/mol. ", "forms": [{"form": "[Zn(HS)(H₂O)₄]⁺", "spin": "singlet", "shape": "trigonal bipyramidal", "donors": {"HS": 1, "H₂O": 4}, "free_energy_kJ_per_mol": 0}, {"form": "[Zn(HS)(H₂O)₅]⁺", "spin": "singlet", "shape": "octahedral", "donors": {"HS": 1, "H₂O": 5}, "free_energy_kJ_per_mol": 5}]}, "its_clusters_with_outer_waters": [{"hydrogen_bonds_given_to_the_outer_waters": 8, "hydrogen_bonds_taken_from_them": 3, "ωB97M-V_charge_on_them_e": 0.42, "B3LYP-D4_bonds_to_the_centre_Å": {"HS": [2.331], "H₂O": [2.067, 2.097, 2.133, 2.187]}, "ωB97M-V_chemical_potential_less_that_with_no_outer_waters_kJ_per_mol": -16.9}], "the_first_cluster's_B3LYP-D4_atoms_Å": "Zn 0.000 0.000 0.000; S 2.091 -0.945 0.406; O -0.455 1.819 -0.871; O -0.421 -0.849 -1.911; O 0.157 1.275 1.770; O -1.677 -0.958 0.815; H 2.076 -1.934 -0.508; H -0.931 1.859 -1.743; H -0.930 2.432 -0.259; H -1.363 -0.737 -2.195; H -0.223 -1.815 -1.995; H 0.301 0.923 2.679; H -0.529 1.974 1.816; H -1.692 -1.906 0.521; H -1.619 -1.018 1.806; O -1.838 2.007 -3.185; H -2.324 1.146 -3.130; H -1.273 1.931 -3.969; O -4.308 2.540 0.964; H -4.737 2.443 1.828; H -4.269 1.624 0.592; O -1.340 -1.405 3.453; H -0.696 -0.798 3.896; H -2.052 -1.573 4.087; O -1.404 -3.612 0.266; H -2.093 -4.257 0.486; H -0.744 -3.643 1.011; O 2.911 -1.260 3.601; H 2.824 -2.172 3.921; H 2.769 -1.327 2.633; O -1.695 3.204 1.130; H -1.602 4.161 1.248; H -2.671 3.015 1.114; O 0.401 -3.245 2.241; H -0.195 -2.682 2.784; H 0.954 -2.595 1.757; O -4.266 -2.143 -4.334; H -5.206 -1.948 -4.479; H -4.255 -3.058 -4.012; O -2.999 -0.377 -2.643; H -3.491 -1.011 -3.216; H -3.509 -0.276 -1.806; O 0.690 0.186 4.234; H 0.817 0.739 5.020; H 1.530 -0.326 4.105; O -4.045 0.031 -0.118; H -4.760 -0.566 0.150; H -3.225 -0.337 0.297; O 0.082 -3.525 -2.015; H -0.343 -3.974 -2.761; H -0.492 -3.714 -1.233"}], "run_times": ["a search by a learned potential (OrbMol-v2, with a cheap continuum), with single points by B3LYP-D4 in C-PCM water in PySCF, 3 runs (2 to 22 atoms): 18 to 226 s each on 8 vCPUs (AMD EPYC).", "relaxation of the likeliest forms by B3LYP-D4 in C-PCM water, in PySCF, 3 runs (12 to 19 atoms): 190 to 412 s each on 8 vCPUs (AMD EPYC).", "a search by a learned potential (OrbMol-v2, with a cheap continuum), with single points and forces by B3LYP-D4 in C-PCM water in PySCF, 2 runs (18 to 19 atoms): 164 to 185 s each on 8 vCPUs (AMD EPYC).", "relaxation of the likeliest forms by B3LYP-D4 in C-PCM water, in PySCF, 2 runs (2 to 3 atoms): 17 to 21 s each on 4 vCPUs (AMD EPYC).", "vibrations by B3LYP-D4 in C-PCM water, in PySCF, 4 runs (2 to 12 atoms): 5 to 264 s each on 4 vCPUs (AMD EPYC, Intel Xeon).", "def2-TZVPD single points in PySCF, in four functionals in SMD water, and in ωB97M-V also in C-PCM and a vacuum, 10 runs (2 to 19 atoms): 10 to 344 s each on 4 vCPUs (AMD EPYC).", "vibrations by B3LYP-D4 in C-PCM water, in PySCF, 4 runs (15 to 19 atoms): 155 to 260 s each on 16 vCPUs (AMD EPYC, Intel Xeon).", "a search of outer waters by a learned potential (OrbMol-v2, with a cheap continuum), 8 runs (38 to 55 atoms): 483 to 1,092 s each on 32 vCPUs (AMD EPYC).", "relaxation with outer waters by B3LYP-D4 in C-PCM water, in PySCF, 8 runs (38 to 55 atoms): 238 to 848 s each on 16 vCPUs (AMD EPYC, Intel Xeon).", "vibrations with outer waters by B3LYP-D4 in C-PCM water, in PySCF, 11 runs (38 to 55 atoms): 529 to 2,474 s each on 32 vCPUs (AMD EPYC, Intel Xeon).", "def2-TZVPD single points in PySCF, in three functionals in SMD water, 5 runs (51 to 55 atoms): 1,004 to 1,275 s each on 16 vCPUs (AMD EPYC, Intel Xeon).", "def2-TZVPD single points in PySCF, in three functionals in SMD water, 3 runs (38 atoms): 449 to 852 s each on 8 vCPUs (AMD EPYC)."]}